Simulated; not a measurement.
{"formula": "Sc", "space_group": "P6_3/mmc", "property": "relaxed structure and ground state", "method": {"name": "optB86b-vdW", "program": "VASP 6.6.1", "in_general": "The crystal is relaxed with density functional theory in VASP, a plane-wave PAW code, using optB86b-vdW, a nonlocal van der Waals functional, with spin. DFT starts from a learned potential's guess (PET-MAD or PET-OMat) where that lies near the starting structure, and from the starting structure too where the guess goes far. A few collinear magnetic orders are tried wherever a moment survives, and the relaxation keeps the starting symmetry unless such an order lowers it. All this is at 0 K, for perfectly ordered crystals, without zero-point energy, spin–orbit coupling or a Hubbard U. VASP gives the energies, forces and stresses, and our own optimiser moves the atoms and the cell, with the stress corrected for the finite cutoff."}, "values": {"volume_Å3_per_atom": 23.85, "density_g_per_cm3": 3.13, "formation_energy_eV_per_atom": 0.0, "band_gap_eV": 0.0, "magnetic_order": "none"}, "structure": {"cell": {"a": 3.288, "c": 5.095}, "sites": [["Sc", "2c", "1/3", "2/3", 0.25]], "relaxed_in": "optB86b-vdW", "starting_structure": "a measured one from the Crystallography Open Database", "before_relaxation": {"space_group": "P6_3/mmc", "cell": {"a": 3.309, "c": 5.268}, "sites": [["Sc", "2c", "1/3", "2/3", 0.25]]}}, "measured": ["Measured at an unlisted temperature: a = 3.309 Å and c = 5.268 Å (Saw et al., Physical Review B, 1983; COD 9011704). The relaxed volume is 4.5% smaller."], "notes_on_the_results": {"notes": ["Relaxed Sc: space group P6_3/mmc, 2 atoms in the primitive cell, 23.85 Å³ per atom, 3.13 g/cm³", "Neighbours: Sc has 12 Sc (6 at 3.18 and 6 at 3.29 Å) [anticuboctahedron].", "Formation energy: 0.000 eV per atom, from hcp Sc (space group P6_3/mmc).", "Magnetism: no moments. No lower state came from starting with parallel or opposed spins.", "Band gap (optB86b-vdW): none, so it is a metal. The density of states at the Fermi level, averaged over about 0.1 eV, is 1.99 per eV per atom."]}, "run_times": {"this_calculation": ["VASP, optB86b-vdW single point, 6 runs (light settings): from 15 s (2 atoms, 1,152 k-points) to 1.7 min (4 atoms, 576 k-points, spin-polarised) on 16 vCPUs, summing to 5.0 min.", "The learned potential PET-OMat, finite-difference Hessian to precondition DFT's relaxation, 2 runs (2 atoms): 7 to 8 s each on 4 vCPUs (AMD EPYC).", "VASP, optB86b-vdW relaxation, 2 runs (2 atoms): 67 s (2,816 k-points, 3 steps) and 84 s (1,152 k-points, 5 steps) on 16 vCPUs (Intel Xeon).", "VASP, optB86b-vdW single point with band energies (2 atoms, 1,152 k-points, bands at 198 k-points): 21 s on 16 vCPUs (AMD EPYC).", "Together these used 2.1 vCPU-hours."]}}